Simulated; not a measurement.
{"formula": "Rb2CaZn2O4", "space_group": "C2/m", "property": "spin–orbit splittings at the band edges", "method": {"name": "r²SCAN with spin–orbit coupling", "program": "dft", "known_error": "In our tests on 11 semiconductors with no atom heavier than tellurium, r²SCAN's split-off energies were typically 5% under the measured ones (in Carrier and Wei, arXiv:cond-mat/0403409), while its gaps are usually too narrow, and its spin splittings have had only one test against measurement (Sakano et al., arXiv:1205.3005)."}, "notes": ["The bands, and so the gap, were made self-consistent with spin–orbit coupling, with no atom moved.", "The crystal has an inversion, which with time reversal keeps every level twofold, so no band's spins are split.", "The remaining notes are on the crystal's structure and ground state.", "The gap in r²SCAN is typically 20 to 30% too narrow, by our tests."], "structure": {"cell": {"a": 13.419, "b": 3.479, "c": 6.605, "beta": 108.72}, "sites": [["Rb", "4i", 0.1261, 0, 0.5274], ["Ca", "2a", 0, 0, 0], ["Zn", "4i", 0.3293, 0, 0.0259], ["O", "4i", 0.2033, 0, 0.1392], ["O", "4i", 0.4705, 0, 0.2124]], "relaxed_in": "r²SCAN", "starting_structure": "a calculated one from the Alexandria database"}, "values": {"r²SCAN_gap_without_the_coupling_eV": 2.55, "r²SCAN_gap_with_the_coupling_eV": 2.54, "valence_top_at": "Γ", "conduction_bottom_at": "Γ", "valence_spin_splitting_meV": 0, "valence_spin_splitting_coefficient_α_eV_Å": 0, "conduction_spin_splitting_meV": 0, "conduction_spin_splitting_coefficient_α_eV_Å": 0}, "ground_state": {"method": "r²SCAN", "program": "dft", "energy_above_hull_meV_per_atom": 33, "magnetic_order": "none"}, "notes_on_the_results": {"notes": ["Without the coupling, the valence edge at Γ has three levels within 263 meV. With it, the second pair of levels there lies 30 meV lower than the first, and the third 275 meV lower. The closest fit to one threefold level has a split-off energy of 41 meV. That doesn't count as a value, since unrelated levels can fit so small an energy by chance.", "Without the coupling, the conduction edge isn't a threefold level that lies clear of the other bands, so it gets no split-off energy."]}, "run_times": {"this_property": ["r²SCAN+SOC single point with band energies (9 atoms, 80 k-points, with a search for the band edges over many further k-points): 19 s on 16 vCPUs (Intel Xeon)."]}}